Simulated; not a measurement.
{"material": "amorphous SiO₂/largely crystalline HfO₂ with an oxide layer of 50% Gd and 50% P", "family": "dipole layers between amorphous silica and largely crystalline hafnia", "design": {"dopant": "P", "codopant": "Gd", "share": 50}, "added_cations_1e14_per_cm2": {"Gd": 3.63, "P": 3.63}, "method": "Learned potentials made this structure. NEP89 quenched the two films, and PET-MAD relaxed them, and then, with every mass set to 25 u, melted the middle of the stack at 5000 K, held it at 3200 K for 4.5 ps, cooled it to 1400 K in 9 ps and then to 100 K, and relaxed it. r²SCAN in VASP at 420 eV (PAW, Γ point, dipole correction) then relaxed it for up to 12 steps, towards 0.12 eV/Å. Atoms tagged 0 stayed where the potentials put them, and those tagged 2 moved as one body. A threshold shift is the vacuum step of a blank, which is the same stack with a layer of HfO₂, less this stack's. The learned potential is poor for open 4f shells, so it melted Y in place of Gd, and only the DFT relaxation tells the two apart. There Gd is trivalent, with its 4f electrons held in the core, so their levels are left out of the gap. In trials with P alone, no chain of bonds joined the silica to the hafnia in 3 of 16 cells. The shift of such a cell is that of two separate faces with the oxide between them, and not of a bonded gate stack. Our DFT code has no PAW file of Eu, Gd or Yb with 4f in the core, so VASP calculated these cells. The undoped ones are our DFT code's.", "check_against_measurements": "This method missed its check: for six elements, differences between mean shifts were 0.32 V off, where 0.25 was allowed and predicting no change gives 0.44. That supports a large change's direction, and not its size. The other quantities are unchecked. Measured with Gd alone, in other stacks: about −0.35 V from a cap of unknown dose, though +0.11 V without the gate's silicon overlayer (Caraveo-Frescas et al., Applied Physics Letters, 2012). No measured shift was compared for P.", "limits": "There is no silicon channel, gate metal or fixed charge, and the layer was put at the interface by hand. The potentials have no explicit long-range electrostatics. PET-MAD's energies favour large dipoles more than r²SCAN's do, so it probably exaggerates differences between layers. The slab's free faces can set its gap. The melt's height is fixed by an assumed volume for each oxide, which the added thickness mostly repeats.", "note": "This is one small glass. Its step scatters from glass to glass by 0.6 to 1.2 V, depending on the layer, so only the mean of many is a prediction. A state's shares are of its weight inside VASP's PAW spheres, and another division would give other shares.", "zero_of_the_shifts": "The blank only adds HfO₂ to HfO₂, which should shift nothing, yet its vacuum step lies 0.26 ± 0.05 V from that of the stack with no layer, for an unknown cause. So the zero of these shifts is unsure by about that much, and those from the blank were mostly more negative than the measured ones.", "threshold_shift_of_all_cells_V": {"mean": -0.364, "standard_error": 0.089, "cells": 127, "mean_from_the_stack_with_no_layer": -0.092}, "r2SCAN": {"vacuum_step_hafnia_less_silica_eV": -1.587, "slab_gap_eV": 4.23, "highest_filled_state_shares": {"O": 0.99, "Si": 0.0, "Hf": 0.0, "Gd": 0.01, "P": 0.0}, "lowest_empty_state_shares": {"O": 0.15, "Si": 0.0, "Hf": 0.85, "Gd": 0.0, "P": 0.0}, "threshold_shift_V": 1.039, "largest_force_left_eV_per_angstrom": 0.192, "dopants": {"Gd": {"effective_coordination_number": 6.16, "oxygen_bond_angstrom": 2.327, "share_of_its_oxygens_on_Si": 0.33, "share_of_its_oxygens_on_Hf": 0.5}, "P": {"effective_coordination_number": 3.93, "oxygen_bond_angstrom": 1.535, "share_of_its_oxygens_on_Si": 0.12, "share_of_its_oxygens_on_Hf": 0.56}}, "Si_O_Si_bridges": 45, "oxygens_on_one_Si": 7, "O_O_bonds": 0}, "structure_from_the_learned_potentials": {"cell_angstrom": [10.5, 10.5, 30.0], "elements": "O O Si Si O O O O O Si O O O Si Si Si O O Si O Si O O Si O Si O Si O O O O O O O Si Si O Si O Si Si Si O O O Si Si O Si O O O O Si O O Si O O O O O O Si O O O O O Si O Hf O O O O Hf Hf Hf O O O O O Hf O Hf O Hf O O O O Hf Hf O O Hf O O O Hf Hf Hf O O O O Hf O O Hf O O Hf Hf O O O O O O O O Hf O Hf O O O O Hf O O O Hf Hf O Hf O O Hf O Gd O O O O O O Gd P O O P O O O Gd P O O O O O Gd P", "tags": "010111000101001111101011001110110110000000100001010000011011101101010011221212221111212121112222121211121222112221121122122111121112122122211212111111111111111111111111", "positions_angstrom": [[4.548, 9.423, 6.349], [9.914, 3.562, 9.357], [1.286, 8.733, 8.958], [0.58, 2.52, 9.806], [3.339, 0.75, 14.05], [3.408, 1.254, 10.977], [8.358, 1.677, 8.519], [8.595, 7.397, 7.812], [8.01, 4.345, 7.624], [4.355, 7.334, 10.062], [7.079, 8.586, 5.859], [10.431, 1.466, 10.844], [4.397, 6.359, 8.736], [4.321, 5.8, 7.239], [5.762, 10.114, 10.904], [3.207, 0.283, 12.399], [8.875, 8.624, 9.946], [7.066, 4.719, 11.357], [8.406, 5.666, 11.474], [0.946, 1.65, 8.501], [9.385, 7.288, 9.189], [2.76, 8.645, 8.27], [6.134, 0.888, 9.902], [2.419, 0.291, 15.375], [8.089, 6.135, 5.633], [7.242, 4.876, 6.28], [7.109, 9.564, 11.619], [3.502, 2.555, 10.009], [4.978, 0.07, 12.293], [6.336, 0.711, 5.377], [5.022, 8.848, 10.114], [2.869, 7.369, 10.743], [6.229, 2.314, 7.416], [3.186, 9.074, 12.681], [0.923, 7.529, 12.682], [0.662, 1.818, 6.89], [0.393, 9.435, 6.283], [3.767, 2.085, 8.351], [6.037, 2.273, 5.819], [2.039, 2.406, 6.314], [8.977, 3.139, 8.088], [6.831, 1.205, 8.417], [0.426, 0.032, 11.427], [0.237, 0.528, 5.984], [6.647, 10.227, 7.796], [4.456, 2.57, 5.678], [3.451, 2.866, 6.933], [8.502, 8.794, 11.494], [1.895, 8.942, 5.841], [2.446, 7.676, 12.311], [9.952, 2.892, 6.805], [6.951, 3.549, 5.307], [3.434, 4.455, 7.216], [9.718, 8.455, 5.69], [8.378, 7.651, 6.225], [4.603, 3.695, 10.625], [2.008, 3.244, 10.155], [3.227, 8.516, 6.696], [9.671, 9.736, 12.111], [9.41, 5.007, 12.497], [1.556, 0.42, 12.473], [3.613, 6.975, 6.369], [5.098, 4.961, 13.073], [5.233, 6.398, 11.036], [6.135, 9.835, 6.298], [8.868, 5.978, 9.96], [0.512, 7.299, 9.134], [8.35, 7.272, 12.135], [0.296, 9.447, 7.896], [5.799, 5.492, 6.673], [5.458, 4.853, 11.436], [1.198, 9.61, 10.305], [1.527, 0.111, 23.163], [5.362, 8.866, 22.684], [1.296, 5.462, 19.044], [0.159, 0.115, 24.636], [1.029, 7.119, 20.993], [9.364, 1.861, 24.263], [1.527, 7.112, 23.162], [9.364, 8.86, 24.266], [4.122, 0.208, 20.365], [6.342, 5.392, 18.947], [6.513, 9.014, 18.999], [6.456, 7.136, 20.916], [5.407, 7.114, 24.642], [5.186, 5.27, 17.112], [8.219, 0.111, 24.692], [5.08, 5.315, 20.6], [2.639, 1.861, 22.88], [0.031, 5.171, 20.541], [4.121, 3.551, 20.25], [6.238, 3.415, 17.341], [0.16, 7.114, 24.637], [8.219, 3.612, 24.69], [4.112, 8.86, 24.267], [6.776, 7.112, 23.168], [3.842, 6.945, 20.884], [0.112, 5.367, 22.679], [5.363, 1.813, 20.475], [7.887, 1.862, 22.88], [9.296, 0.518, 17.891], [8.76, 5.716, 19.803], [7.755, 3.794, 19.143], [1.527, 3.612, 23.163], [5.147, 8.894, 20.516], [8.218, 7.111, 24.693], [5.408, 0.113, 24.641], [7.888, 5.362, 22.879], [0.641, 3.473, 17.255], [7.983, 10.449, 19.29], [7.89, 8.861, 22.88], [5.408, 3.613, 24.642], [4.111, 5.361, 24.268], [2.389, 1.334, 16.65], [1.325, 3.582, 21.014], [4.112, 1.86, 24.269], [7.579, 7.215, 19.048], [1.367, 8.801, 18.98], [0.113, 8.866, 22.68], [5.361, 5.366, 22.685], [8.888, 8.504, 19.886], [0.159, 3.613, 24.635], [2.967, 3.612, 24.69], [1.386, 0.101, 21.109], [5.354, 1.407, 15.947], [0.28, 1.793, 20.571], [6.591, 3.732, 20.992], [6.776, 0.11, 23.169], [9.4, 0.321, 20.649], [9.472, 3.312, 20.078], [0.798, 0.102, 15.33], [2.967, 0.111, 24.691], [2.52, 7.13, 19.385], [0.112, 1.866, 22.678], [2.64, 8.862, 22.876], [7.095, 1.836, 19.282], [9.363, 5.361, 24.265], [6.776, 3.612, 23.168], [5.361, 1.867, 22.684], [0.226, 1.353, 16.832], [6.563, 0.063, 21.051], [2.966, 7.111, 24.69], [0.16, 9.042, 20.58], [2.639, 5.362, 22.878], [2.474, 3.595, 18.594], [3.948, 8.498, 18.887], [6.511, 6.84, 16.875], [3.154, 6.486, 13.266], [4.602, 1.689, 18.354], [1.325, 1.573, 18.87], [8.212, 7.243, 14.987], [2.983, 10.396, 18.405], [7.529, 7.864, 16.172], [3.34, 9.575, 15.972], [6.773, 9.136, 15.824], [5.067, 2.38, 17.025], [8.777, 4.352, 17.426], [10.282, 5.13, 15.546], [4.402, 5.718, 15.304], [5.071, 9.671, 14.564], [4.561, 6.22, 13.866], [8.502, 8.05, 17.356], [3.798, 5.666, 18.457], [5.367, 7.49, 13.844], [3.972, 3.502, 16.806], [9.548, 2.648, 15.734], [9.943, 6.51, 13.869], [9.901, 3.986, 16.438]]}, "structure_after_r2SCAN": {"cell_angstrom": [10.5, 10.5, 30.0], "elements": "O O Si Si O O O O O Si O O O Si Si Si O O Si O Si O O Si O Si O Si O O O O O O O Si Si O Si O Si Si Si O O O Si Si O Si O O O O Si O O Si O O O O O O Si O O O O O Si O Hf O O O O Hf Hf Hf O O O O O Hf O Hf O Hf O O O O Hf Hf O O Hf O O O Hf Hf Hf O O O O Hf O O Hf O O Hf Hf O O O O O O O O Hf O Hf O O O O Hf O O O Hf Hf O Hf O O Hf O Gd O O O O O O Gd P O O P O O O Gd P O O O O O Gd P", "tags": "010111000101001111101011001110110110000000100001010000011011101101010011221212221111212121112222121211121222112221121122122111121112122122211212111111111111111111111111", "positions_angstrom": [[4.548, 9.423, 6.349], [9.922, 3.532, 9.37], [1.286, 8.733, 8.958], [0.608, 2.508, 9.824], [3.61, 0.764, 13.946], [3.478, 1.222, 10.933], [8.358, 1.677, 8.519], [8.595, 7.397, 7.812], [8.01, 4.345, 7.624], [4.513, 7.288, 10.062], [7.079, 8.586, 5.859], [10.534, 1.447, 10.901], [4.397, 6.359, 8.736], [4.321, 5.8, 7.239], [5.925, 10.042, 10.873], [3.368, 0.256, 12.346], [8.907, 8.596, 9.97], [7.185, 4.601, 11.387], [8.521, 5.566, 11.415], [0.946, 1.65, 8.501], [9.389, 7.271, 9.179], [2.76, 8.645, 8.27], [6.246, 0.85, 9.922], [2.847, 0.187, 15.273], [8.089, 6.135, 5.633], [7.242, 4.876, 6.28], [7.204, 9.455, 11.714], [3.537, 2.542, 9.996], [5.122, 0.066, 12.192], [6.336, 0.711, 5.377], [5.194, 8.79, 10.068], [3.066, 7.309, 10.797], [6.229, 2.314, 7.416], [3.392, 9.055, 12.68], [1.098, 7.559, 12.611], [0.662, 1.818, 6.89], [0.393, 9.435, 6.283], [3.767, 2.085, 8.351], [6.037, 2.273, 5.819], [2.039, 2.406, 6.314], [8.977, 3.139, 8.088], [6.831, 1.205, 8.417], [0.535, 0.004, 11.468], [0.237, 0.528, 5.984], [6.647, 10.227, 7.796], [4.456, 2.57, 5.678], [3.451, 2.866, 6.933], [8.626, 8.708, 11.543], [1.895, 8.942, 5.841], [2.64, 7.666, 12.337], [9.952, 2.892, 6.805], [6.951, 3.549, 5.307], [3.434, 4.455, 7.216], [9.718, 8.455, 5.69], [8.378, 7.651, 6.225], [4.679, 3.652, 10.586], [2.044, 3.23, 10.166], [3.227, 8.516, 6.696], [9.774, 9.694, 12.137], [9.627, 4.857, 12.297], [1.707, 0.352, 12.487], [3.613, 6.975, 6.369], [5.146, 4.901, 12.999], [5.456, 6.324, 10.944], [6.135, 9.835, 6.298], [8.858, 5.934, 9.886], [0.512, 7.299, 9.134], [8.527, 7.156, 12.114], [0.296, 9.447, 7.896], [5.799, 5.492, 6.673], [5.578, 4.779, 11.389], [1.259, 9.596, 10.307], [2.05, -0.26, 22.898], [5.884, 8.494, 22.419], [1.83, 5.098, 18.812], [0.681, -0.256, 24.371], [1.547, 6.75, 20.754], [9.887, 1.49, 23.999], [2.049, 6.74, 22.897], [9.887, 8.488, 24.001], [4.662, -0.14, 20.085], [6.862, 5.038, 18.729], [7.002, 8.64, 18.797], [6.964, 6.769, 20.671], [5.93, 6.743, 24.377], [5.688, 4.99, 16.927], [8.741, -0.26, 24.427], [5.577, 4.959, 20.351], [3.161, 1.49, 22.615], [0.558, 4.797, 20.286], [4.646, 3.176, 20.034], [6.766, 3.109, 17.118], [0.682, 6.743, 24.372], [8.741, 3.241, 24.426], [4.634, 8.489, 24.002], [7.298, 6.74, 22.903], [4.348, 6.588, 20.668], [0.634, 4.996, 22.414], [5.861, 1.468, 20.232], [8.409, 1.49, 22.615], [9.686, 0.235, 17.708], [9.284, 5.365, 19.59], [8.242, 3.436, 18.93], [2.049, 3.24, 22.898], [5.64, 8.522, 20.273], [8.741, 6.739, 24.428], [5.93, -0.258, 24.376], [8.41, 4.991, 22.614], [1.011, 3.183, 17.129], [8.45, 10.075, 19.11], [8.412, 8.49, 22.615], [5.93, 3.242, 24.377], [4.633, 4.99, 24.003], [2.798, 1.272, 16.494], [1.816, 3.199, 20.77], [4.634, 1.489, 24.004], [8.101, 6.851, 18.839], [1.852, 8.407, 18.751], [0.635, 8.494, 22.415], [5.883, 4.995, 22.42], [9.387, 8.152, 19.661], [0.681, 3.242, 24.37], [3.489, 3.241, 24.426], [1.89, -0.26, 20.848], [5.914, 1.155, 15.667], [0.738, 1.434, 20.343], [7.105, 3.385, 20.751], [7.299, -0.261, 22.904], [9.9, -0.056, 20.426], [9.976, 2.956, 19.806], [1.266, -0.215, 15.314], [3.489, -0.26, 24.426], [3.02, 6.757, 19.174], [0.634, 1.495, 22.413], [3.163, 8.49, 22.611], [7.564, 1.483, 19.068], [9.886, 4.99, 24.0], [7.298, 3.241, 22.903], [5.883, 1.496, 22.419], [0.608, 1.083, 16.695], [7.072, -0.302, 20.818], [3.488, 6.74, 24.425], [0.66, 8.681, 20.337], [3.162, 4.99, 22.613], [2.983, 3.169, 18.262], [4.436, 8.125, 18.667], [6.963, 6.582, 16.761], [3.294, 6.505, 13.382], [5.077, 1.418, 18.057], [1.721, 1.18, 18.636], [8.552, 6.931, 14.838], [3.433, 10.043, 18.185], [7.932, 7.614, 16.014], [3.848, 9.518, 15.841], [7.186, 8.876, 15.654], [5.6, 2.108, 16.756], [9.189, 4.104, 17.21], [10.751, 4.812, 15.363], [4.72, 5.667, 15.285], [5.533, 9.621, 14.356], [4.742, 6.168, 13.841], [8.953, 7.799, 17.154], [4.348, 5.289, 18.314], [5.609, 7.383, 13.707], [4.542, 3.242, 16.471], [9.962, 2.365, 15.566], [10.311, 6.248, 13.738], [10.324, 3.7, 16.264]]}, "run_times": ["melt and quench of 2 cells with the learned potential PET-MAD, 64 runs (168 atoms): 2,026 to 5,715 s each on 4 vCPUs (AMD EPYC, Intel Xeon).", "r²SCAN relaxation in VASP, 127 runs (168 atoms): 1,042 to 12,945 s each on 16 vCPUs (AMD EPYC, Intel Xeon).", "HSE06 single point in VASP, 4 runs (168 atoms): 2,112 to 3,821 s each on 16 vCPUs (AMD EPYC)."]}